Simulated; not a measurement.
{"formula": "Mn3Ge", "space_group": "I4/mmm", "property": "electric field gradients and quadrupole couplings", "method": {"name": "r²SCAN", "program": "dft", "known_error": "In our tests on 74 crystals, none a known magnet or with a U, 83 quadrupole couplings lay typically 10% from the measured ones, but small ones can be far off, and in four salts with nearly degenerate d orbitals Fe's Mössbauer splittings were mostly 1.6 to 3 times too large."}, "notes": ["The gradients are for atoms at rest. Vzz is the tensor's principal value of largest size. A coupling is the size of eQVzz/h, for the isotope's tabulated quadrupole moment Q (Stone, IAEA, INDC(NDS)-0833, 2021). A site's number counts its element's sites in the structure's order.", "The gradients are those of the magnetic state, whose order, uneven filling of the orbitals or slight distortion can give a site a gradient or an asymmetry that the structure's symmetry forbids. Where it makes a site's atoms differ, the largest is given. An NQR line leaves out the hyperfine field of that order, which would split it.", "The remaining notes are on the crystal's structure and ground state.", "r²SCAN can give a metal moments that are too large, or that the real one lacks, and can choose the wrong order.", "r²SCAN's large moments on Mn made several metals' volumes over 5% too large in our tests."], "caution": "Some of these results are doubtful; see the notes after them.", "structure": {"cell": {"a": 3.754, "c": 7.288}, "sites": [["Mn", "2a", 0, 0, 0], ["Mn", "4d", 0, 0.5, 0.25], ["Ge", "2b", 0, 0, 0.5]], "relaxed_in": "r²SCAN", "starting_structure": "a calculated one from the Alexandria database"}, "values": {"sites": {"Mn1": {"Vzz_1e21_V_per_m2": -3.12, "asymmetry": 0.0, "Vzz_axis": "along c", "isotope": "55Mn", "quadrupole_coupling_size_MHz": 24.9, "highest_NQR_line_MHz": 7.46}, "Mn2": {"Vzz_1e21_V_per_m2": 3.17, "asymmetry": 0.0, "Vzz_axis": "along c", "isotope": "55Mn", "quadrupole_coupling_size_MHz": 25.3, "highest_NQR_line_MHz": 7.58}, "Ge": {"Vzz_1e21_V_per_m2": -1.45, "asymmetry": 0.0, "isotope": "73Ge", "quadrupole_coupling_size_MHz": 6.87, "highest_NQR_line_MHz": 1.14}}}, "ground_state": {"method": "r²SCAN", "program": "dft", "energy_above_hull_meV_per_atom": 0, "magnetic_order": "ferrimagnetic"}, "notes_on_the_results": {"notes": ["By Löwdin's projections, Mn1's d orbitals hold 5.61 electrons, and dxy + dx²−y² − (dxz + dyz)/2 − dz² is +0.01, with z along the axis of Vzz; Mn2's d orbitals hold 5.91 electrons, and dxy + dx²−y² − (dxz + dyz)/2 − dz² is +0.12, with z along the axis of Vzz. These counts move charge from anions to cations, so they compare only between sites with like neighbours, and to about 0.03 electron. A positive imbalance makes Vzz more positive, but uneven p orbitals, which aren't counted, often outweigh it.", "At Ge, a coarser mesh of k-points may change the gradient by up to a quarter, or by 0.04 × 10²¹ V/m² where it is small.", "The remaining notes are on the crystal's structure and ground state.", "The crystal's relaxation began in space group Fm-3m with 4 atoms in the primitive cell, and didn't keep that symmetry."]}, "run_times": {"this_property": ["r²SCAN single point with electric field gradients, 2 runs (4 atoms, spin-polarised): 1.9 min (7,776 k-points) and 6.1 min (21,296 k-points) on 4 vCPUs (Intel Xeon).", "r²SCAN single point (4 atoms, 1,600 k-points, spin-polarised): 47 s on 4 vCPUs (Intel Xeon).", "Together these used 35 vCPU-minutes."]}}